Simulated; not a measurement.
{"formula": "Sr2FePtO6", "space_group": "P2_1/c", "property": "magnetic moments under pressure", "method": {"name": "r²SCAN+U (U = 2.5 eV on Fe), from cells of slightly less and more volume with the shape and atoms relaxed, at 0 K", "program": "dft", "known_error": "In our tests of r²SCAN on three strongly magnetic metals, the net moment's fall with pressure was within 12% of the measured one in two of them, but three times too small in YFe₂, and in 29 crystals whose d ln m/d ln V was 1 or more, another meta-GGA found no magnetic order in half, and typically differed by a factor of two in the rest."}, "notes": ["The values leave out spin–orbit coupling.", "The remaining notes are on the crystal's structure and ground state.", "The magnetic orders were compared without spin–orbit coupling, which is strong on Pt, and can change which is lowest.", "r²SCAN+U can choose the wrong magnetic order, or give one to a crystal that really has none."], "caution": "Some of these results are doubtful; see the notes after them.", "values": {"log_moment_slope_with_log_volume": 0.02, "hydrostatic_bulk_modulus_GPa": 170}, "structure": {"cell": {"a": 5.592, "b": 5.553, "c": 9.651, "beta": 125.39}, "sites": [["Sr", "4e", 0.252, 0.0144, 0.7499], ["Fe", "2a", 0, 0, 0], ["Pt", "2d", 0.5, 0, 0.5], ["O", "4e", 0.2024, 0.0031, 0.2509], ["O", "4e", 0.2555, 0.7282, 0.0252], ["O", "4e", 0.2972, 0.2299, 0.025]], "relaxed_in": "r²SCAN+U (U = 2.5 eV on Fe)", "starting_structure": "a calculated one from the Alexandria database"}, "ground_state": {"method": "r²SCAN+U", "program": "dft", "energy_above_hull_meV_per_atom": 0, "magnetic_order": "ferromagnetic", "kind_of_order_is_decided_in_this_method": false}, "notes_on_the_results": {"notes": ["With 2% less and more volume (steps of 0.02 in ln V), and the shape and atoms relaxed, in the same magnetic order, the pressure changes by +3.56 and −3.25 GPa, which is a bulk modulus of 170 GPa. Each 1% of volume changes a by 0.29%, b by 0.36% and c by 0.33%, and the angles too.", "The integral of the spin density's size, which is 0.61 μB per atom, changes by −0.05% when squeezed and by +0.05% when stretched, so d ln m/d ln V is 0.02. The net moment doesn't change.", "Its elastic constants didn't settle whether the structure is mechanically stable, and these results are for it with its symmetry kept.", "The remaining notes are on the crystal's structure and ground state.", "The magnetic order is undecided, since the lowest states are too close to rank with confidence.", "The crystal comes out as a metal with its U, which suits insulators: a U favours moments, and an order of charges or orbitals that would open a gap can be missed.", "Spin–orbit coupling takes the ground state's density of states at the Fermi level from 0.32 to 0.40 per eV per atom."]}, "run_times": {"this_property": ["r²SCAN+U relaxation in a fixed cell, 7 runs (20 atoms, 378 k-points, spin-polarised): from 61 s (2 steps) to 1.9 min (4 steps) on 16 vCPUs (AMD EPYC), summing to 10 min."]}}